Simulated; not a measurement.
{"formula": "SrRuRhB2", "space_group": "I-4m2", "property": "optical response and colour of a metal", "method": {"name": "r²SCAN", "program": "dft", "known_error": "In our tests on 21 metals, its reflectance near 633 nm missed the measured one by 4 percentage points in the median, but by 19 to 28 in copper, TiN and AuAl₂, and in an earlier test by 38 in VN."}, "notes": ["The spectrum is that of independent particles, without local fields or spin–orbit coupling. The free electrons' damping isn't calculated, but taken as 0.1 eV. The transitions between bands are smeared by 0.1 eV, and their lifetimes, which would smooth peaks and dips, are left out.", "A reflectance is a flat surface's at normal incidence, and the colour is that of its mirror reflection in daylight. They and ε are means over polarisations. The film is free-standing and has that mean ε, and the sunlight is AM1.5G. The sphere is far smaller than the wavelength, and a value for a range is a mean over photon energy. The dip is the lowest clear local minimum from 390 to 750 nm, and its place is only rough.", "The lowest plasmon is taken as the first energy at which ε₁ rises through zero with an ε₂ under 2, or under 5 if that zero is sharp. The strongest peak of energy loss can lie far higher. Over 8 eV ε₁ often grazes zero, so the plasmon can be many eV wide, and another zero could have counted. Its energy hasn't been tested against measurement."], "structure": {"cell": {"a": 3.974, "c": 10.457}, "sites": [["Sr", "2a", 0, 0, 0], ["Ru", "2c", 0, 0.5, 0.25], ["Rh", "2d", 0, 0.5, 0.75], ["B", "4e", 0, 0, 0.3119]], "relaxed_in": "r²SCAN", "starting_structure": "a calculated one from the Alexandria database"}, "values": {"unscreened_plasma_energy_of_free_electrons_eV": 3.85, "least_unscreened_plasma_energy_over_polarisations_eV": 2.09, "polarisation_of_plasmon_and_onset": "across c", "lowest_plasmon_eV": 13.84, "interband_onset_eV": null, "reflectance_percent": {"450 nm": 30, "550 nm": 39, "633 nm": 36, "650 nm": 35}, "permittivity_at_633_nm": {"ε1": 9.1, "ε2": 10}, "dip_in_reflectance": {"wavelength_nm": 460, "reflectance_percent": 30}, "interband_ε2": {"0.5 eV": 0.2, "0.75 eV": 0.14, "1 eV": 3.8, "1.25 eV": 6.3, "1.5 eV": 5.0, "2 eV": 10, "3 eV": 8.4, "5 eV": 8.0}, "colour_CIELAB": {"L*": 68, "a*": -4, "b*": 9, "C*": 9}, "sunlight_absorbed_by_an_opaque_piece_percent": 62, "daylight_through_a_10_nm_film_percent": 38, "width_of_hyperbolic_range_eV": 0.18, "absorption_of_a_small_sphere_in_water_um2_per_um3": {"400 to 700 nm": 13, "700 to 1350 nm": 7.4}, "mean_interband_ε2_from_800_to_2500_nm": 3.3}, "ground_state": {"method": "r²SCAN", "program": "dft", "energy_above_hull_meV_per_atom": 4, "magnetic_order": "none"}, "notes_on_the_results": {"notes": ["The free electrons' plasma energy is 3.85 eV (4.5 across c and 2.1 along c). The plasmon is given for light polarised across c, where the crystal conducts best. That polarisation's ε₁ first rises through zero at 1.01 eV, but with an ε₂ of 7.8 that is too damped to count as a plasmon. The lowest zero that is sharp, or has little loss, is the plasmon at 13.84 eV. By axis, the lowest plasmons are: none under 8 eV (a zero at 1.01 eV is too damped) across c and 0.68 eV along c.", "Up to 8 eV, the mean ε₂ of the transitions between bands has local peaks of 12 at 2.2 eV and 9.0 at 3.3 eV. For light polarised across c, the ε₂ of the transitions between bands is already over 1 at 0.3 eV, the lowest energy that is looked at, so no onset is given. But it falls under 1 higher up. Counting only energies below 5 eV, it stays there longest from 0.41 eV, and that stretch ends at 0.84 eV. A clear window, in which it stays under 1 just above the plasmon, is looked for only where the plasmon lies under 5 eV.", "At 633 nm, by axis, ε is 9.3 + 13i across c and 8.5 + 4.1i along c. Depending on the polarisation, it reflects 41% across c and 27% along c, a contrast of 14 points.", "Between 0.5 and 5 eV, a small sphere of it in water absorbs with its most prominent peak at 0.59 eV, where its cross-section for each volume is 9.7 μm² per μm³ and ε is −3.0 + 2.1i for the polarisation that absorbs most. By 5 eV that cross-section has risen further, to 37. The sphere's plasmon needs ε₁ near −3.5 and a small ε₂.", "From 0.72 eV to 0.90 eV the crystal is hyperbolic: ε₁ is negative for one polarisation and positive for another, and in both larger in size than ε₂. The loss matters least at 0.80 eV, where ε is −14 + 4.4i across c and 2.9 + 0.86i along c. Its lower end is set by the positive ε₁, and just beyond it ε is 0.92 + 1.2i along c. Its upper end is set by the negative ε₁, and just beyond it ε is −4.6 + 5.3i across c."]}, "run_times": {"this_property": ["r²SCAN single point with independent-particle optics (5 atoms, 864 k-points, 66 bands, k·p interpolation between the k-points): 46 s on 4 vCPUs (AMD EPYC)."]}}